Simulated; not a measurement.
{"formula": "Sc3Ru3Ge2As", "space_group": "P-62m", "property": "orbital make-up of the electronic states", "method": {"name": "r²SCAN, with Löwdin's projections of the states", "program": "our DFT code", "known_error": "In our tests on 61 crystals, our DFT code and VASP agreed within 0.05 eV on a centre and 1 point on a share nine times in ten, but another choice of orbitals often changes a share by 10 to 60% of itself, and typically moves a centre by 0.1 eV, or by 0.3 for an early metal's d and 0.7 for a metal's p."}, "notes": ["Our DFT code projects the states on free atoms' orbitals, made orthogonal by Löwdin's method, and our own script averages over energy, so counts and shares are approximate.", "A shell's centre is the mean energy of the middle 80% of its filled states, over all its element's atoms, and its marks are the means around their 10% and 90% points. Its count includes its share of the bonds, so a formally empty shell has one too.", "Energies are from the Fermi level, and states are counted down to −12 eV, or −17 for Sc 3d, Ge 4s, Ge 4p, As 4s and As 4p. A shell may have gaps between its marks, so its centre is a mean and needn't be a level. Weight in a distant band can pull a mark far out, and the centre too.", "Densities of states are of both spins, and are converged to about 5%, except beside narrow peaks and in dips. Those at the Fermi level are averaged over about 0.1 eV, so beside a steep edge they take in its tail.", "The rest of the states lies in shells that aren't named, such as most elements' outer s, or in no orbital, as between the atoms. Most metals' empty p shells aren't projected on, so their neighbours' counts and shares take in part of that weight.", "The d shell of Sc is wide enough to take in part of the neighbours' states, so its weight in the filled states and at the Fermi level can be too high."], "values": {"filled_shells": {"Sc 3d": {"electrons_per_atom": 1.9, "centre_eV": -2.27, "lower_mark_eV": -6.4, "upper_mark_eV": -0.6}, "Ru 4d": {"electrons_per_atom": 7.4, "centre_eV": -2.38, "lower_mark_eV": -4.8, "upper_mark_eV": -0.9}, "Ge 4s": {"electrons_per_atom": 1.4, "centre_eV": -9.16, "lower_mark_eV": -9.9, "upper_mark_eV": -6.4}, "Ge 4p": {"electrons_per_atom": 3.2, "centre_eV": -2.93, "lower_mark_eV": -4.7, "upper_mark_eV": -0.8}, "As 4s": {"electrons_per_atom": 1.5, "centre_eV": -12.83, "lower_mark_eV": -13.2, "upper_mark_eV": -9.0}, "As 4p": {"electrons_per_atom": 3.4, "centre_eV": -5.26, "lower_mark_eV": -6.4, "upper_mark_eV": -2.3}}, "states_at_the_fermi_level_per_eV_per_atom": 0.42, "mean_states_per_eV_per_atom_in_ranges_from_the_fermi_level": {"−1.5 to 0 eV": 0.67, "−0.3 to 0 eV": 0.39, "0 to 0.3 eV": 0.4, "0 to 1.5 eV": 0.6}, "shares_at_the_fermi_level_percent": {"Ru 4d": 54, "Sc 3d": 24, "Ge 4p": 12, "As 4p": 3, "As 4s": 1, "the rest": 5}, "states_at_the_fermi_level_per_eV_per_atom_of_its_element": {"Sc 3d": 0.31, "Ru 4d": 0.69, "Ge 4s": 0.007, "Ge 4p": 0.22, "As 4s": 0.036, "As 4p": 0.11}}, "structure": {"cell": {"a": 6.863, "c": 3.574}, "sites": [["Sc", "3f", 0.405, 0, 0], ["Ru", "3g", 0.7538, 0, 0.5], ["Ge", "2d", "1/3", "2/3", 0.5], ["As", "1a", 0, 0, 0]], "relaxed_in": "r²SCAN", "starting_structure": "a calculated one from the Open Quantum Materials Database"}, "ground_state": {"method": "r²SCAN", "program": "our DFT code", "energy_above_hull_meV_per_atom": 76, "magnetic_order": "none"}, "notes_on_the_results": {"notes": ["Within 1.5 eV of the Fermi level the density of states, per eV and atom and averaged over about 0.1 eV, is highest (1.21) at +1.05 eV. It stays above half of that from +0.83 to +1.38 eV. Within 1.5 eV of the Fermi level it is lowest (0.27) at +0.60 eV."]}, "run_times": {"this_property": ["Our DFT code, r²SCAN single point with density of states (9 atoms, 360 k-points, 2,178-point k-mesh for the density of states): 88 s on 4 vCPUs (AMD EPYC)."]}}